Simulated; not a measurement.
{"formula": "KH3PO3F", "space_group": "P2_1/c", "property": "electric field gradients and quadrupole couplings", "method": {"name": "r²SCAN", "program": "dft", "known_error": "In our tests on 74 crystals, 83 quadrupole couplings of various elements lay typically 10% from the measured ones, and within 25% four times in five, though small ones can be far off."}, "notes": ["The gradients are for atoms at rest. Vzz is the tensor's principal value of largest size. A coupling is the size of eQVzz/h, for the isotope's tabulated quadrupole moment Q (Stone, IAEA, INDC(NDS)-0833, 2021). A site's number counts its element's sites in the structure's order.", "Our tests had no ²H. Where water or a CH₃, NH₃ or NH₄ group turns, a measured coupling is an average, and can be far smaller.", "The remaining notes are on the crystal's structure and ground state.", "The gap in r²SCAN is typically 20 to 30% too narrow, by our tests."], "structure": {"cell": {"a": 6.489, "b": 10.817, "c": 7.768, "beta": 125.33}, "sites": [["K", "4e", 0.059, 0.1833, 0.4492], ["H", "4e", 0.2781, 0.0343, 0.8741], ["H", "4e", 0.2844, 0.5586, 0.7334], ["H", "4e", 0.418, 0.7197, 0.0548], ["P", "4e", 0.3968, 0.0425, 0.2062], ["O", "4e", 0.2241, 0.0713, 0.9623], ["O", "4e", 0.337, 0.5095, 0.2177], ["O", "4e", 0.3709, 0.1526, 0.3142], ["F", "4e", 0.255, 0.7303, 0.4569]], "relaxed_in": "r²SCAN", "starting_structure": "a measured one from the Crystallography Open Database"}, "values": {"sites": {"K": {"Vzz_1e21_V_per_m2": 0.53, "asymmetry": 0.65, "Vzz_axis": "at 63° to its shortest bond (to F)", "isotope": "39K", "quadrupole_coupling_size_MHz": 0.773, "highest_NQR_line_MHz": 0.413}, "H1": {"Vzz_1e21_V_per_m2": 2.3, "asymmetry": 0.14, "isotope": "2H", "quadrupole_coupling_size_MHz": 0.159, "highest_NQR_line_MHz": 0.125}, "H2": {"Vzz_1e21_V_per_m2": 1.73, "asymmetry": 0.0, "isotope": "2H", "quadrupole_coupling_size_MHz": 0.12, "highest_NQR_line_MHz": 0.09}, "H3": {"Vzz_1e21_V_per_m2": 1.45, "asymmetry": 0.06, "isotope": "2H", "quadrupole_coupling_size_MHz": 0.1, "highest_NQR_line_MHz": 0.077}, "P": {"Vzz_1e21_V_per_m2": 3.96, "asymmetry": 0.45}, "O1": {"Vzz_1e21_V_per_m2": 11.0, "asymmetry": 0.7, "isotope": "17O", "quadrupole_coupling_size_MHz": 6.81, "highest_NQR_line_MHz": 1.89}, "O2": {"Vzz_1e21_V_per_m2": 7.61, "asymmetry": 0.28, "isotope": "17O", "quadrupole_coupling_size_MHz": 4.71, "highest_NQR_line_MHz": 1.39}, "O3": {"Vzz_1e21_V_per_m2": 7.89, "asymmetry": 0.41, "isotope": "17O", "quadrupole_coupling_size_MHz": 4.89, "highest_NQR_line_MHz": 1.42}, "F": {"Vzz_1e21_V_per_m2": 15.1, "asymmetry": 0.02}}}, "ground_state": {"method": "r²SCAN", "program": "dft", "energy_above_hull_meV_per_atom": 14, "magnetic_order": "none"}, "run_times": {"this_property": ["r²SCAN single point with electric field gradients (36 atoms, 96 k-points): 13 s on 16 vCPUs (AMD EPYC)."]}}